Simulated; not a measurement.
{"formula": "InTe", "space_group": "R-3m", "property": "lattice thermal conductivity", "of": {"temperature_K": 300}, "method": {"name": "the phonons' Boltzmann equation with three-phonon, four-phonon and isotope scattering, and wave-like tunnelling between branches, on forces from r²SCAN+rVV10", "program": "The DFT code, phono3py 4.13 and FourPhonon 1.3, with our own scripts for the force constants", "known_error": "In our test of r²SCAN+rVV10 near 300 K on 14 crystals of layers or chains, and none of molecules, it was typically a factor of 1.4 from the measured value, and mostly too high."}, "notes": ["The conductivity is a mean over directions, for the perfect lattice as it is at 0 K, whether or not that survives to this temperature.", "The force constants were fitted to the forces in 108 randomly displaced supercells, with Born charges found by perturbation theory with r²SCAN.", "Across weak bonds the value is the least sure: in three layered crystals, other random supercells moved it by 11 to 24%, and the ratio of the best direction to the worst by up to 37%.", "The strongest bonds set the cubic forces' share, which says little of a loosely held atom.", "The carriers' medians are weighted by the heat that each mode carries, and that of the free path needn't be the product of the other two. These medians follow whichever modes still carry the heat, so more scattering can raise them.", "The carriers' speed along a direction is only its part that way, and the figures that name no direction are of the mean.", "Branches are counted from the lowest at each wavevector.", "The phonons' mesh has 3,969 wavevectors, and a listed mode's share of the heat is that of all its equivalent wavevectors together. The modes nearest Γ also stand for the longer waves that the mesh misses, so their shares, and those of the lowest frequencies, depend on the mesh. The four-phonon rates are sampled at random, so the lifetime and share of a mode that is scattered mostly that way can be far off.", "Tunnelling between branches is in the conductivity, and is left out of the shares of the heat and of the medians.", "The grains' walls are taken to scatter every phonon. The values by axis within one grain have the bulk crystal's tunnelling.", "Wavevectors q are in the reciprocal axes of the conventional cell.", "The values leave out spin–orbit coupling.", "The remaining notes are on the crystal's structure and ground state.", "Without spin–orbit coupling, a narrow gap in r²SCAN+rVV10 of a compound of Sb, Te, Hg or Tl can be too wide as well as too narrow."], "caution": "Some of these results are doubtful; see the notes after them.", "values": {"conductivity_W_per_m_K": 4.9, "conductivity_by_axis_W_per_m_K": {"a": 6.8, "b": 6.8, "c": 1.2}, "isotopically_pure_conductivity_W_per_m_K": 5.0, "conductivity_in_100_nm_grains_W_per_m_K": 2.6, "conductivity_by_axis_within_one_100_nm_grain_W_per_m_K": {"a": 3.5, "b": 3.5, "c": 0.64}, "frequency_below_which_heat_is_carried_in_100_nm_grains_cm-1": {"50%": 37, "90%": 66}, "percent_of_heat_by_the_lowest_three_branches_in_100_nm_grains": 67, "lattice_thermal_diffusivity_mm2_per_s": 4.4, "isochoric_heat_capacity_MJ_per_m3_K": 1.12, "heat_carriers": {"median_free_path_nm": 92, "median_speed_km_per_s": 1.5, "median_lifetime_ps": 59, "percent_of_heat_capacity_that_carries_half_the_heat": 1.8}, "heat_carriers_along_the_best_direction": {"median_speed_km_per_s": 1.2, "median_lifetime_ps": 59, "percent_of_heat_capacity_that_carries_half_the_heat": 1.2}, "heat_carriers_along_the_worst_direction": {"median_speed_km_per_s": 0.77, "median_lifetime_ps": 64, "percent_of_heat_capacity_that_carries_half_the_heat": 0.42}, "frequency_below_which_heat_is_carried_cm-1": {"50%": 31, "90%": 58}, "percent_of_heat_by_frequency_cm-1": {"0 to 10": 7, "10 to 20": 18, "20 to 30": 23, "30 to 40": 27, "40 to 50": 10, "50 to 60": 7, "60 to 70": 5, "over 70": 4}, "percent_of_heat_by_branch": {"1": 15, "2": 38, "3": 27, "4": 11, "5": 8, "6": 1, "7 to 12": 1}, "modes_that_carry_the_most_heat": [{"branch": 3, "at": "q = (1/21, 0, 0)", "equivalent_wavevectors": 6, "frequency_cm-1": 13, "speed_km_per_s": 3.0, "lifetime_ps": 410, "percent_of_heat": 6.5}, {"branch": 2, "at": "q = (1/21, 0, 0)", "equivalent_wavevectors": 6, "frequency_cm-1": 7, "speed_km_per_s": 1.7, "lifetime_ps": 430, "percent_of_heat": 2.1}, {"branch": 3, "at": "q = (1/21, 1/21, 1/3)", "equivalent_wavevectors": 12, "frequency_cm-1": 23, "speed_km_per_s": 2.5, "lifetime_ps": 94, "percent_of_heat": 1.5}, {"branch": 3, "at": "q = (1/21, 1/21, 0)", "equivalent_wavevectors": 6, "frequency_cm-1": 22, "speed_km_per_s": 2.7, "lifetime_ps": 140, "percent_of_heat": 1.3}, {"branch": 3, "at": "q = (0, 1/21, 1/3)", "equivalent_wavevectors": 6, "frequency_cm-1": 15, "speed_km_per_s": 2.7, "lifetime_ps": 120, "percent_of_heat": 1.3}, {"branch": 3, "at": "q = (2/21, 0, 0)", "equivalent_wavevectors": 6, "frequency_cm-1": 25, "speed_km_per_s": 2.8, "lifetime_ps": 130, "percent_of_heat": 1.2}, {"branch": 3, "at": "q = (2/21, 1/21, 0)", "equivalent_wavevectors": 12, "frequency_cm-1": 31, "speed_km_per_s": 2.2, "lifetime_ps": 94, "percent_of_heat": 1.1}, {"branch": 3, "at": "q = (1/21, 0, 1/3)", "equivalent_wavevectors": 6, "frequency_cm-1": 15, "speed_km_per_s": 2.6, "lifetime_ps": 89, "percent_of_heat": 0.9}], "heat_capacity_weighted_anharmonic_linewidth_percent_of_frequency": 1.2, "cubic_forces_at_classical_thermal_displacements_percent_of_harmonic": 20, "four_phonon_percent_of_heat_carrying_phonons_scattering": 17, "tunnelling_percent_of_conductivity": 1}, "measured": ["Measured on InTe (I4/mcm): thermal conductivity 1 W/(m K) (300 K).", "Measured on InTe (I4/mcm): thermal conductivity 0.5 W/(m K) (300 K, lattice part, approximate).", "Measured on InTe (I4/mcm): thermal conductivity 1.2 W/(m K) (single crystal, along c, 300 K, less the electrons' part, PPMS thermal transport option)."], "structure": {"cell": {"a": 4.317, "c": 26.71}, "sites": [["In", "6c", 0, 0, 0.052], ["Te", "6c", 0, 0, 0.2298]], "relaxed_in": "r²SCAN+rVV10", "starting_structure": "a calculated one from the Alexandria database"}, "ground_state": {"method": "r²SCAN+rVV10", "program": "dft", "energy_above_hull_meV_per_atom": 0, "magnetic_order": "none"}, "notes_on_the_results": {"notes": ["The conductivity would be 25% higher without four-phonon scattering, and 10% lower in the relaxation-time approximation.", "Our own correction for the longest sound waves, which phono3py's mesh samples poorly, gives 7% of the conductivity.", "By the fitted force constants, the lowest optical mode at Γ is 35 cm⁻¹, moving the atoms mostly perpendicular to c, with 50% of its kinetic energy on In and 50% on Te; and the lowest mode of the waves that double the cell, at q = (0, 0, 3/2), is 16 cm⁻¹, moving the atoms mostly perpendicular to c, with 52% of its kinetic energy on Te and 48% on In. Under 40 cm⁻¹ the fit can be off by tens of cm⁻¹, and can hide a weak instability.", "A separate calculation of its harmonic spectrum, by frozen waves, found no imaginary mode at its own wavevectors."]}, "run_times": {"this_property": ["Drawing of randomly displaced supercells: 1 s on 4 vCPUs (Intel Xeon).", "r²SCAN+rVV10 single point, 56 runs: from 8 s (32 atoms, 6 k-points) to 46 s (32 atoms, 18 k-points) on 16 vCPUs, summing to 13 min.", "r²SCAN+rVV10 single point, 56 runs: from 12 s (16 atoms, 2×2×2 k-mesh) to 54 s (24 atoms, 8 k-points) on 4 vCPUs (AMD EPYC), summing to 25 min.", "r²SCAN DFPT permittivity and Born charges with their ground state (4 atoms, 338 k-points, further k-points of its own for the field's response): 43 s on 16 vCPUs (AMD EPYC).", "phono3py and FourPhonon, phonon Boltzmann transport with three-phonon scattering and randomly sampled four-phonon processes, after a fit of force constants to given forces (4 atoms, 3,969 three-phonon q-points): 4.0 min on 16 vCPUs (Intel Xeon).", "Together these used 6.3 vCPU-hours."]}}